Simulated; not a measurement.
{"material": "amorphous SiO₂/largely crystalline HfO₂ with an oxide layer of 50% Na and 50% Tc, at 10.9×10¹⁴ cations/cm²", "family": "thinner and thicker dipole layers between amorphous silica and largely crystalline hafnia", "design": {"dopant": "Na", "codopant": "Tc", "share": 50, "cations": 12}, "added_cations_1e14_per_cm2": {"Na": 5.44, "Tc": 5.44}, "method": "Learned potentials made this structure. NEP89 quenched the two films, and PET-MAD relaxed them, and then, with every mass set to 25 u, melted the middle of the stack at 5000 K, held it at 3200 K for 4.5 ps, cooled it to 1400 K in 9 ps and then to 100 K, and relaxed it. r²SCAN at 500 eV (PAW, Γ point, dipole correction) then relaxed it for up to 12 steps, towards 0.12 eV/Å. Atoms tagged 0 stayed where the potentials put them, and those tagged 2 moved as one body. The undoped stacks' and crystalline oxides' values were calculated beforehand in the DFT code, with the same PAW files. A threshold shift is the vacuum step of a blank, which is the same stack with a layer of HfO₂, less this stack's. In trials with Tc alone, at eight cations a cell, no chain of bonds joined the silica to the hafnia in 8 of 11 cells. The shift of such a cell is that of two separate faces with the oxide between them, and not of a bonded gate stack. The blank's layer has as many cations as this one. What HSE06 adds to the blank is taken from a blank with eight. No cell was tested for whether bonds still join the silica to the hafnia.", "check_against_measurements": "At this dose the method failed its check. With La, Al and Y, mean shifts from the blank were 0.37 V off, where predicting no shift gives 0.29, though the three came out in the measured order. From the stack with no layer, which wasn't the check's zero, they were 0.20 V off. The measured values were interpolated or scaled from other doses, and the other elements and quantities are unchecked at this one. No measured shift was compared for Na. No measured shift was compared for Tc.", "limits": "There is no silicon channel, gate metal or fixed charge, and the layer was put at the interface by hand. The potentials have no explicit long-range electrostatics. PET-MAD's energies favour large dipoles more than r²SCAN's do, so it probably exaggerates differences between layers. The slab's free faces can set its gap. The melt's height is fixed by an assumed volume for each oxide, which the added thickness mostly repeats.", "note": "This is one small glass. Its step scatters from glass to glass by 0.6 to 1.2 V, depending on the layer, so only the mean of many is a prediction. A state's shares are as the DFT code divides it among the atoms, and another division would give other shares.", "zero_of_the_shifts": "The blank only adds HfO₂ to HfO₂, which should shift nothing, yet its vacuum step lies 0.41 ± 0.05 V from that of the stack with no layer, for an unknown cause. So the zero of these shifts is unsure by about that much, and those from the blank were mostly more negative than the measured ones.", "r2SCAN": {"vacuum_step_hafnia_less_silica_eV": 2.074, "slab_gap_eV": 0.726, "highest_filled_state_shares": {"O": 0.96, "Si": 0.0, "Hf": 0.04, "Na": 0.0, "Tc": 0.0}, "lowest_empty_state_shares": {"O": 0.49, "Si": 0.01, "Hf": 0.0, "Na": 0.0, "Tc": 0.49}, "threshold_shift_V": -3.791, "largest_force_left_eV_per_angstrom": 0.344, "dopants": {"Na": {"effective_coordination_number": 4.22, "oxygen_bond_angstrom": 2.376, "share_of_its_oxygens_on_Si": 0.32, "share_of_its_oxygens_on_Hf": 0.5}, "Tc": {"effective_coordination_number": 3.99, "oxygen_bond_angstrom": 1.722, "share_of_its_oxygens_on_Si": 0.08, "share_of_its_oxygens_on_Hf": 0.4}}, "Si_O_Si_bridges": 46, "oxygens_on_one_Si": 4, "O_O_bonds": 0}, "structure_from_the_learned_potentials": {"cell_angstrom": [10.5, 10.5, 32.0], "elements": "O O Si O O O O O O Si Si Si Si O O Si O Si O O O Si Si O O Si O O Si O O O O Si O Si Si O O Si O O O O O O O O Si O O O Si O O O O Si Si Si Si O Si Si O O O O O Si O O Hf O O Hf O Hf Hf O O O Hf Hf O O Hf O Hf O Hf O O O Hf O Hf O O O O O Hf O O O O O O O O O O O O O O O O Hf O O Hf Hf O O O Hf O O Hf Hf O O O Hf O O Hf Hf O Hf Hf Hf Na O Na O O O O Na O Na O Tc Tc O O O O Tc O O O O O O O Na Na O O Tc O Tc O O Tc O", "tags": "110010010100100011101110111010101001111001101001011001010110000100111010212121212121211122222212111112212222111211112111111211222211222212212122111111111111111111111111111111111111", "positions_angstrom": [[1.26, 4.882, 11.398], [4.397, 8.227, 9.88], [0.344, 5.976, 6.174], [9.718, 9.804, 5.362], [3.289, 4.041, 10.006], [4.152, 6.838, 7.861], [7.251, 0.693, 5.246], [9.234, 4.567, 11.011], [0.529, 8.757, 7.481], [6.86, 10.14, 11.36], [0.458, 9.596, 8.853], [3.5, 6.407, 6.434], [5.808, 5.329, 12.376], [6.832, 5.11, 6.724], [0.654, 3.058, 7.905], [5.507, 4.121, 6.592], [6.872, 10.226, 9.742], [9.467, 8.732, 11.182], [7.855, 5.683, 9.077], [6.113, 8.684, 7.866], [3.015, 1.987, 8.404], [4.155, 2.904, 9.144], [8.342, 5.83, 10.611], [4.323, 5.068, 5.977], [0.345, 8.978, 12.039], [1.838, 9.382, 11.477], [2.173, 1.047, 14.401], [5.189, 3.599, 8.1], [1.42, 1.978, 8.78], [5.562, 2.706, 5.72], [5.989, 5.375, 13.989], [8.28, 10.356, 7.45], [6.754, 1.176, 11.877], [6.818, 10.139, 8.133], [4.544, 0.043, 5.33], [2.121, 3.544, 11.096], [2.865, 1.392, 13.045], [5.682, 9.116, 11.909], [9.623, 9.391, 9.71], [5.759, 1.071, 5.884], [3.595, 9.379, 7.481], [4.693, 6.474, 11.926], [4.885, 2.011, 10.275], [9.48, 6.137, 7.103], [2.694, 2.919, 12.436], [8.721, 3.647, 7.454], [3.735, 7.748, 5.472], [1.692, 9.138, 9.847], [0.486, 8.895, 5.847], [1.252, 2.421, 10.317], [9.181, 7.187, 10.869], [1.92, 6.02, 6.651], [4.563, 8.34, 8.285], [5.597, 3.741, 12.049], [1.916, 9.595, 5.402], [7.076, 5.898, 11.59], [0.292, 7.362, 5.277], [4.526, 8.057, 11.497], [5.422, 2.124, 11.822], [8.717, 0.44, 5.978], [3.476, 9.358, 5.852], [0.119, 4.393, 5.695], [10.071, 3.192, 6.689], [10.328, 4.502, 12.221], [9.642, 1.796, 5.977], [0.574, 0.648, 8.477], [3.005, 8.371, 11.998], [2.252, 0.373, 11.861], [4.505, 1.354, 12.913], [8.234, 5.179, 7.591], [8.254, 9.509, 11.915], [5.866, 0.78, 7.48], [6.639, 5.93, 25.227], [1.7, 1.724, 21.528], [4.89, 7.044, 24.936], [4.049, 8.649, 19.662], [6.638, 4.557, 26.699], [5.001, 6.633, 22.037], [1.392, 3.266, 26.327], [3.083, 9.86, 21.04], [3.141, 4.557, 26.698], [6.652, 0.686, 23.067], [8.39, 8.517, 26.323], [9.527, 0.521, 19.185], [1.393, 9.772, 24.74], [8.533, 2.07, 18.2], [8.403, 4.782, 22.639], [9.708, 3.126, 22.917], [3.139, 5.93, 25.224], [3.139, 9.807, 26.699], [10.14, 0.684, 25.223], [10.14, 4.56, 26.7], [3.14, 2.116, 26.753], [6.64, 7.366, 26.752], [1.394, 10.151, 22.385], [1.391, 4.521, 24.743], [1.138, 3.118, 22.802], [10.029, 5.925, 23.029], [8.226, 9.728, 18.388], [4.421, 5.693, 16.091], [0.865, 8.278, 22.384], [8.388, 4.522, 24.744], [8.39, 3.266, 26.326], [3.203, 10.078, 18.453], [10.14, 2.118, 26.751], [3.139, 7.366, 26.749], [4.89, 1.795, 24.936], [10.14, 7.369, 26.751], [8.242, 10.331, 20.961], [5.336, 3.033, 15.873], [3.219, 7.157, 20.83], [8.388, 9.771, 24.739], [5.535, 10.017, 20.399], [10.169, 0.54, 23.095], [5.269, 8.439, 22.587], [5.752, 7.382, 20.224], [8.389, 7.046, 24.935], [5.731, 8.754, 18.026], [6.701, 5.864, 23.005], [7.166, 8.959, 19.865], [4.676, 4.544, 21.2], [9.449, 2.048, 20.564], [8.228, 3.339, 19.708], [6.64, 0.681, 25.226], [6.459, 10.393, 15.79], [3.136, 0.444, 23.221], [10.139, 9.81, 26.692], [1.391, 8.516, 26.323], [4.89, 9.768, 24.742], [1.391, 1.798, 24.936], [8.446, 1.385, 22.317], [1.658, 6.512, 21.985], [4.891, 4.519, 24.741], [6.641, 2.116, 26.752], [6.64, 9.807, 26.698], [4.89, 8.514, 26.325], [3.257, 6.132, 23.12], [8.39, 1.797, 24.935], [3.14, 0.681, 25.227], [2.098, 0.76, 19.615], [1.39, 7.046, 24.934], [4.9, 10.322, 22.441], [10.139, 5.932, 25.227], [4.891, 3.265, 26.325], [9.066, 8.299, 22.875], [1.488, 4.536, 21.611], [2.59, 6.308, 9.951], [9.605, 4.634, 18.802], [0.636, 6.636, 19.93], [8.337, 5.255, 20.619], [10.387, 3.205, 13.047], [10.416, 1.217, 13.779], [7.718, 3.301, 14.703], [6.572, 1.303, 17.512], [7.093, 4.922, 16.752], [9.513, 6.359, 19.457], [5.855, 8.863, 16.244], [0.738, 1.157, 18.218], [4.299, 8.726, 15.573], [9.209, 7.076, 17.975], [0.552, 10.194, 20.364], [6.463, 4.198, 15.37], [10.141, 5.159, 15.936], [1.975, 5.84, 14.655], [6.864, 7.68, 15.601], [7.455, 3.124, 21.696], [0.14, 7.792, 15.21], [3.283, 7.283, 18.091], [4.585, 4.827, 18.671], [0.16, 3.262, 17.308], [2.499, 10.339, 16.256], [4.738, 1.888, 21.446], [2.124, 4.77, 17.415], [3.575, 5.645, 17.566], [6.158, 2.855, 19.292], [0.335, 6.176, 14.772], [3.287, 2.656, 19.395], [8.666, 7.61, 20.477], [4.712, 3.115, 20.275], [10.054, 5.882, 13.142]]}, "structure_after_r2SCAN": {"cell_angstrom": [10.5, 10.5, 32.0], "elements": "O O Si O O O O O O Si Si Si Si O O Si O Si O O O Si Si O O Si O O Si O O O O Si O Si Si O O Si O O O O O O O O Si O O O Si O O O O Si Si Si Si O Si Si O O O O O Si O O Hf O O Hf O Hf Hf O O O Hf Hf O O Hf O Hf O Hf O O O Hf O Hf O O O O O Hf O O O O O O O O O O O O O O O O Hf O O Hf Hf O O O Hf O O Hf Hf O O O Hf O O Hf Hf O Hf Hf Hf Na O Na O O O O Na O Na O Tc Tc O O O O Tc O O O O O O O Na Na O O Tc O Tc O O Tc O", "tags": "110010010100100011101110111010101001111001101001011001010110000100111010212121212121211122222212111112212222111211112111111211222211222212212122111111111111111111111111111111111111", "positions_angstrom": [[1.22, 4.96, 11.295], [4.379, 8.239, 9.875], [0.344, 5.976, 6.174], [9.718, 9.804, 5.362], [3.238, 4.097, 9.939], [4.152, 6.838, 7.861], [7.251, 0.693, 5.246], [9.168, 4.629, 11.133], [0.529, 8.757, 7.481], [6.83, 10.204, 11.359], [0.458, 9.596, 8.853], [3.5, 6.407, 6.434], [5.782, 5.421, 12.357], [6.832, 5.11, 6.724], [0.654, 3.058, 7.905], [5.507, 4.121, 6.592], [6.847, 10.273, 9.732], [9.438, 8.77, 11.18], [7.899, 5.678, 9.066], [6.113, 8.684, 7.866], [3.014, 1.986, 8.416], [4.133, 2.942, 9.152], [8.312, 5.871, 10.615], [4.323, 5.068, 5.977], [0.323, 8.975, 12.015], [1.8, 9.463, 11.513], [2.179, 1.358, 14.488], [5.189, 3.599, 8.1], [1.417, 1.977, 8.785], [5.562, 2.706, 5.72], [6.18, 5.633, 13.905], [8.28, 10.356, 7.45], [6.705, 1.233, 11.88], [6.818, 10.139, 8.133], [4.544, 0.043, 5.33], [2.074, 3.608, 11.048], [2.802, 1.527, 13.076], [5.647, 9.183, 11.888], [9.613, 9.373, 9.68], [5.759, 1.071, 5.884], [3.595, 9.379, 7.481], [4.621, 6.534, 11.938], [4.872, 2.101, 10.305], [9.48, 6.137, 7.103], [2.708, 3.023, 12.367], [8.721, 3.647, 7.454], [3.735, 7.748, 5.472], [1.696, 9.228, 9.866], [0.486, 8.895, 5.847], [1.227, 2.447, 10.304], [9.137, 7.224, 10.879], [1.92, 6.02, 6.651], [4.563, 8.34, 8.285], [5.563, 3.818, 12.124], [1.916, 9.595, 5.402], [6.942, 5.97, 11.41], [0.292, 7.362, 5.277], [4.496, 8.119, 11.508], [5.382, 2.201, 11.866], [8.717, 0.44, 5.978], [3.476, 9.358, 5.852], [0.119, 4.393, 5.695], [10.071, 3.192, 6.689], [10.356, 4.628, 12.254], [9.642, 1.796, 5.977], [0.574, 0.648, 8.477], [2.981, 8.45, 11.992], [2.191, 0.44, 11.954], [4.446, 1.431, 12.929], [8.234, 5.179, 7.591], [8.221, 9.555, 11.876], [5.866, 0.78, 7.48], [7.465, 7.066, 25.162], [2.531, 2.834, 21.467], [5.716, 8.18, 24.871], [4.898, 9.764, 19.64], [7.464, 5.693, 26.634], [5.818, 7.732, 21.998], [2.218, 4.403, 26.262], [3.926, 10.984, 20.999], [3.967, 5.694, 26.633], [7.47, 1.815, 23.0], [9.216, 9.653, 26.258], [10.351, 1.577, 19.184], [2.219, 10.908, 24.676], [9.312, 3.106, 18.175], [9.225, 5.906, 22.589], [10.527, 4.252, 22.858], [3.965, 7.066, 25.16], [3.965, 10.943, 26.634], [10.966, 1.82, 25.158], [10.966, 5.696, 26.635], [3.966, 3.253, 26.689], [7.466, 8.503, 26.687], [2.231, 11.253, 22.372], [2.217, 5.657, 24.678], [1.958, 4.212, 22.772], [10.839, 7.053, 22.933], [9.019, 10.802, 18.378], [5.011, 6.714, 15.976], [1.708, 9.382, 22.325], [9.214, 5.658, 24.68], [9.216, 4.402, 26.262], [4.058, 11.189, 18.433], [10.966, 3.254, 26.686], [3.965, 8.502, 26.685], [5.716, 2.931, 24.872], [10.966, 8.506, 26.686], [9.096, 11.395, 20.962], [5.779, 3.868, 16.3], [4.043, 8.251, 20.728], [9.214, 10.907, 24.674], [6.395, 11.143, 20.307], [11.016, 1.679, 23.036], [6.055, 9.563, 22.477], [6.595, 8.486, 20.152], [9.215, 8.182, 24.871], [6.524, 9.83, 17.887], [7.524, 7.0, 22.937], [8.023, 10.025, 19.89], [5.461, 5.673, 21.097], [10.271, 3.127, 20.52], [9.043, 4.412, 19.665], [7.466, 1.817, 25.162], [7.3, 11.43, 15.712], [3.968, 1.594, 23.159], [10.965, 10.946, 26.628], [2.217, 9.653, 26.258], [5.716, 10.904, 24.677], [2.217, 2.934, 24.871], [9.275, 2.499, 22.296], [2.48, 7.618, 21.896], [5.717, 5.655, 24.676], [7.467, 3.253, 26.688], [7.466, 10.944, 26.633], [5.716, 9.65, 26.261], [4.078, 7.276, 23.045], [9.216, 2.934, 24.871], [3.966, 1.817, 25.162], [2.926, 1.843, 19.606], [2.216, 8.183, 24.87], [5.721, 11.456, 22.395], [10.965, 7.068, 25.162], [5.717, 4.402, 26.26], [9.914, 9.417, 22.835], [2.324, 5.625, 21.581], [2.63, 6.385, 10.069], [10.46, 5.674, 18.815], [1.456, 7.701, 19.86], [9.093, 6.362, 20.547], [10.523, 3.347, 13.084], [10.513, 2.067, 14.831], [8.07, 3.826, 14.873], [7.331, 2.061, 17.754], [7.633, 5.893, 16.532], [10.311, 7.424, 19.434], [6.55, 9.944, 16.122], [1.556, 2.15, 18.159], [4.952, 9.964, 15.534], [9.925, 8.089, 17.945], [1.387, 11.278, 20.345], [6.873, 4.855, 15.457], [10.668, 5.439, 15.877], [2.297, 6.192, 14.293], [7.397, 8.671, 15.411], [8.282, 4.224, 21.632], [0.426, 8.065, 15.035], [4.093, 8.452, 17.971], [5.28, 5.969, 18.585], [1.21, 4.293, 17.596], [3.042, 11.181, 16.436], [5.552, 3.02, 21.395], [2.738, 6.027, 17.402], [4.258, 6.79, 17.502], [6.93, 4.006, 19.212], [0.673, 6.458, 14.629], [4.073, 3.753, 19.317], [9.556, 8.707, 20.479], [5.495, 4.221, 20.208], [10.177, 6.042, 13.136]]}, "run_times": ["melt and quench of 2 cells with the learned potential PET-MAD, 64 runs (180 atoms): 3,535 to 6,091 s each on 4 vCPUs (AMD EPYC).", "r²SCAN relaxation, 128 runs (180 atoms): 208 to 1,401 s each on 16 vCPUs (AMD EPYC, Intel Xeon).", "HSE06 single point (180 atoms): 2,008 s on 16 vCPUs (AMD EPYC)."]}